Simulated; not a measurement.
{"formula": "LaBi2O4At", "space_group": "P4/mmm", "property": "electric field gradients and quadrupole couplings", "method": {"name": "r²SCAN", "program": "dft", "known_error": "In our tests on 74 crystals, 83 quadrupole couplings of various elements lay typically 10% from the measured ones, and within 25% four times in five, though small ones can be far off."}, "notes": ["The gradients are for atoms at rest. Vzz is the tensor's principal value of largest size. A coupling is the size of eQVzz/h, for the isotope's tabulated quadrupole moment Q (Stone, IAEA, INDC(NDS)-0833, 2021, and for Bi arXiv:2503.19488). The gradients are calculated with harder PAW data than usual, which can change the gradients at elements other than Bi by about a tenth.", "Spin–orbit coupling is left out, which can move the gradients at and beside Bi and At. In our tests it moved some heavy elements' by next to nothing, and Bi's in Bi₂Se₃ by over half.", "The remaining notes are on the crystal's structure and ground state.", "Nearly all the compounds of At from which the hull is built are copies of like elements' compounds, so a missing competing phase is likelier than usual.", "Spin–orbit coupling, left out unless a result names it, is strong in At. In our r²SCAN tests it raised four astatides' formation energies by 0.2 eV per At atom, lowered KAtF₄'s by as much, and narrowed the astatides' gaps by up to 0.9 eV.", "The ground state's two gaps alone don't show whether spin–orbit coupling has inverted the bands.", "With spin–orbit coupling a gap in r²SCAN is usually too narrow, unless the bands are inverted, so it needn't be nearer the real one than the gap without."], "structure": {"cell": {"a": 4.023, "c": 9.943}, "sites": [["La", "1a", 0, 0, 0], ["Bi", "2h", 0.5, 0.5, 0.2558], ["O", "4i", 0, 0.5, 0.1511], ["At", "1b", 0, 0, 0.5]], "relaxed_in": "r²SCAN", "starting_structure": "a guess, made by putting other elements into another crystal's structure, with its cell estimated from like compounds, by learned potentials and a fit to DFT's volumes"}, "values": {"sites": {"La": {"Vzz_1e21_V_per_m2": -9.74, "asymmetry": 0.0, "isotope": "139La", "quadrupole_coupling_size_MHz": 48.5, "highest_NQR_line_MHz": 10.4}, "Bi": {"Vzz_1e21_V_per_m2": -16.0, "asymmetry": 0.0, "Vzz_axis": "along c", "isotope": "209Bi", "quadrupole_coupling_size_MHz": 163, "highest_NQR_line_MHz": 27.2}, "O": {"Vzz_1e21_V_per_m2": 7.96, "asymmetry": 0.76, "isotope": "17O", "quadrupole_coupling_size_MHz": 4.92, "highest_NQR_line_MHz": 1.36}, "At": {"Vzz_1e21_V_per_m2": 20.5, "asymmetry": 0.0}}}, "ground_state": {"method": "r²SCAN", "program": "dft", "energy_above_hull_meV_per_atom": 0, "magnetic_order": "none"}, "notes_on_the_results": {"notes": ["By Löwdin's projections, Bi's p orbital along the axis of Vzz holds 0.68 electrons, and the two across it 0.56 each on average. These counts move charge from anions to cations, so they compare only between sites with like neighbours, and to about 0.03 electron. In our tests an imbalance of under 0.2 electron followed the gradient poorly.", "The remaining notes are on the crystal's structure and ground state.", "At its size, the gap in r²SCAN is typically 20 to 40% too narrow, by our tests, and can be under half the real one."]}, "run_times": {"this_property": ["r²SCAN single point with electric field gradients (8 atoms, 256 k-points, 800 eV cutoff): 32 s on 4 vCPUs (Intel Xeon).", "r²SCAN single point (8 atoms, 256 k-points): 24 s on 4 vCPUs (Intel Xeon).", "Together these used 3.7 vCPU-minutes."]}}